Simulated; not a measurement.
{"material": "amorphous Al₀.₇Ta₀.₃O₁.₈ on 4H-SiC", "family": "amorphous insulators on GaN and silicon carbide", "design": {"channel": "4H-SiC", "host": "Al", "guest": "Ta", "share": 0.3, "nitrogen": 0}, "what": "one periodic stack of amorphous Al₀.₇Ta₀.₃O₁.₈ and 4H-SiC(0001), with two interfaces", "formula": "Al28Ta12C120H24O84Si120", "method": "Quenched from the melt with the learned potential PET-MAD, and partly relaxed in r²SCAN with the channel's inner planes held. The barriers use this stack's line-up, HSE06 edges for the channel, and dielectric-dependent PBE0 edges for the vibrating glass. The channel is two mirrored halves, whose backs are capped with hydrogen and face each other across a gap.", "check_against_measurements": {"summary": "Barriers for holes were compared with 18 photoemission values from three groups, mostly of simple oxides on GaN. A change of insulator within one group's values was 0.63 eV off, against 1.03 eV for predicting no change, but among the metal oxides alone it was hardly better than predicting no change. Barriers for electrons failed the same check (1.6 eV off, no better than no change), and oxynitrides, the interface's own dipole and the other properties are unchecked.", "properties": {"barrier for holes": {"bar": "missed, with an error in a change of 0.63 eV, where 0.5 was allowed and predicting no change gives 1.03", "least_change_taken_as_resolved": "0.65 eV"}}, "failed": {"barrier for electrons": "an error in a change of 1.63 eV, against a bar of 0.50 and 1.60 for predicting no change"}}, "known_limit": "Against 12 measured cases on GaN and SiC, ten of this method's conduction edges were within about 0.8 eV, as often high as low. MgO's was about 3 eV too low, and that of an oxide of Al and Ti 1.5 eV too high. So a change in the barrier for electrons between insulators was no better than predicting none.", "caveats": ["By our own rule, a cell is partly crystallised if its cations' strongest Bragg peak is over half a perfect crystal's. Glassy ones have 0.15 to 0.4 of it, and some lie between.", "The hybrid's gaps of these glasses can miss those of real films by about 2 eV either way. Silica's is 9.9 eV against a measured 8.9 (Afanas'ev and Stesmans, 2000), and MgO's barriers on GaN are 2.3 eV for holes and 0.1 for electrons, against a measured 1.2 and 2.8 (Supardan and colleagues, 2019)."], "against_photoemission": "This very pair wasn't compared. In the check's Al₂O₃ on 4H-SiC, the insulator's conduction edge over the channel's valence edge is 0.82 eV below one group's measured value, and the barrier for holes is 0.71 eV above one group's measured value. This design may miss by another amount.", "quench_ps": 13.8, "partly_crystallised": false, "strongest_bragg_peak_of_the_cations": 0.191, "barriers_ev": {"electrons": 0.465, "holes": 3.042}, "r2scan_gap_at_one_k_point_ev": 2.474, "largest_force_left_ev_angstrom": 0.085, "structure_from_learned_potential": {"lattice_angstrom": [[9.228, 5.328, 0.0], [-9.228, 5.328, 0.0], [0.0, 0.0, 47.706]], "sites_fractional": [["Si", 0.0009, 0.502, 0.5753], ["Si", 0.1638, 0.8323, 0.5739], ["Si", 0.9985, 0.9976, 0.5737], ["Si", 0.1715, 0.3295, 0.5754], ["Si", 0.3287, 0.6641, 0.5757], ["Si", 0.3344, 0.1621, 0.5735], ["Si", 0.5013, 0.4993, 0.5758], ["Si", 0.6682, 0.8329, 0.5759], ["Si", 0.5004, 0.9985, 0.574], ["Si", 0.6697, 0.3307, 0.5742], ["Si", 0.8327, 0.6646, 0.5742], ["Si", 0.832, 0.1623, 0.574], ["C", 0.1643, 0.6663, 0.5611], ["C", 0.3326, 0.9957, 0.5609], ["C", 0.1671, 0.1626, 0.5608], ["C", 0.3345, 0.4995, 0.5621], ["C", 0.4996, 0.8307, 0.5624], ["C", 0.5016, 0.3318, 0.5619], ["C", 0.667, 0.6659, 0.5619], ["C", 0.8337, 0.9985, 0.5607], ["C", 0.6669, 0.1644, 0.5606], ["C", 0.8337, 0.4988, 0.5613], ["C", 0.9984, 0.8315, 0.561], ["C", 0.002, 0.3333, 0.5632], ["Si", 0.1661, 0.6665, 0.5217], ["Si", 0.333, 0.9989, 0.5214], ["Si", 0.1666, 0.166, 0.5216], ["Si", 0.3337, 0.5001, 0.5223], ["Si", 0.4999, 0.8326, 0.5224], ["Si", 0.5003, 0.3334, 0.522], ["Si", 0.6664, 0.6666, 0.5222], ["Si", 0.8332, 0.9996, 0.5216], ["Si", 0.6666, 0.1662, 0.5214], ["Si", 0.8334, 0.4998, 0.5217], ["Si", 0.9996, 0.8329, 0.5215], ["Si", 0.0006, 0.3337, 0.5225], ["C", 0.1667, 0.5, 0.5086], ["C", 0.3333, 0.8333, 0.5086], ["C", 0.1667, 1.0, 0.5086], ["C", 0.3333, 0.3333, 0.5086], ["C", 0.5, 0.6667, 0.5086], ["C", 0.5, 0.1667, 0.5086], ["C", 0.6667, 0.5, 0.5086], ["C", 0.8333, 0.8333, 0.5086], ["C", 0.6667, 1.0, 0.5086], ["C", 0.8333, 0.3333, 0.5086], ["C", 0.0, 0.6667, 0.5086], ["C", 0.0, 0.1667, 0.5086], ["Si", 0.1667, 0.5, 0.4689], ["Si", 0.3333, 0.8333, 0.4689], ["Si", 0.1667, 1.0, 0.4689], ["Si", 0.3333, 0.3333, 0.4689], ["Si", 0.5, 0.6667, 0.4689], ["Si", 0.5, 0.1667, 0.4689], ["Si", 0.6667, 0.5, 0.4689], ["Si", 0.8333, 0.8333, 0.4689], ["Si", 0.6667, 1.0, 0.4689], ["Si", 0.8333, 0.3333, 0.4689], ["Si", 0.0, 0.6667, 0.4689], ["Si", 0.0, 0.1667, 0.4689], ["C", 0.1667, 0.6667, 0.4557], ["C", 0.3333, 0.0, 0.4557], ["C", 0.1667, 0.1667, 0.4557], ["C", 0.3333, 0.5, 0.4557], ["C", 0.5, 0.8333, 0.4557], ["C", 0.5, 0.3333, 0.4557], ["C", 0.6667, 0.6667, 0.4557], ["C", 0.8333, 0.0, 0.4557], ["C", 0.6667, 0.1667, 0.4557], ["C", 0.8333, 0.5, 0.4557], ["C", 0.0, 0.8333, 0.4557], ["C", 0.0, 0.3333, 0.4557], ["Si", 0.1667, 0.6667, 0.4161], ["Si", 0.3333, 0.0, 0.4161], ["Si", 0.1667, 0.1667, 0.4161], ["Si", 0.3333, 0.5, 0.4161], ["Si", 0.5, 0.8333, 0.4161], ["Si", 0.5, 0.3333, 0.4161], ["Si", 0.6667, 0.6667, 0.4161], ["Si", 0.8333, 0.0, 0.4161], ["Si", 0.6667, 0.1667, 0.4161], ["Si", 0.8333, 0.5, 0.4161], ["Si", 0.0, 0.8333, 0.4161], ["Si", 0.0, 0.3333, 0.4161], ["C", 1.0, 0.5, 0.403], ["C", 0.1667, 0.8333, 0.403], ["C", 0.0, 0.0, 0.403], ["C", 0.1667, 0.3333, 0.403], ["C", 0.3333, 0.6667, 0.403], ["C", 0.3333, 0.1667, 0.403], ["C", 0.5, 0.5, 0.403], ["C", 0.6667, 0.8333, 0.403], ["C", 0.5, 1.0, 0.403], ["C", 0.6667, 0.3333, 0.403], ["C", 0.8333, 0.6667, 0.403], ["C", 0.8333, 0.1667, 0.403], ["Si", 1.0, 0.5, 0.3633], ["Si", 0.1667, 0.8333, 0.3633], ["Si", 0.0, 0.0, 0.3633], ["Si", 0.1667, 0.3333, 0.3633], ["Si", 0.3333, 0.6667, 0.3633], ["Si", 0.3333, 0.1667, 0.3633], ["Si", 0.5, 0.5, 0.3633], ["Si", 0.6667, 0.8333, 0.3633], ["Si", 0.5, 1.0, 0.3633], ["Si", 0.6667, 0.3333, 0.3633], ["Si", 0.8333, 0.6667, 0.3633], ["Si", 0.8333, 0.1667, 0.3633], ["C", 0.1667, 0.6667, 0.3501], ["C", 0.3333, 0.0, 0.3501], ["C", 0.1667, 0.1667, 0.3501], ["C", 0.3333, 0.5, 0.3501], ["C", 0.5, 0.8333, 0.3501], ["C", 0.5, 0.3333, 0.3501], ["C", 0.6667, 0.6667, 0.3501], ["C", 0.8333, 0.0, 0.3501], ["C", 0.6667, 0.1667, 0.3501], ["C", 0.8333, 0.5, 0.3501], ["C", 0.0, 0.8333, 0.3501], ["C", 0.0, 0.3333, 0.3501], ["H", 0.1667, 0.6667, 0.3277], ["H", 0.3333, 0.0, 0.3277], ["H", 0.1667, 0.1667, 0.3277], ["H", 0.3333, 0.5, 0.3277], ["H", 0.5, 0.8333, 0.3277], ["H", 0.5, 0.3333, 0.3277], ["H", 0.6667, 0.6667, 0.3277], ["H", 0.8333, 0.0, 0.3277], ["H", 0.6667, 0.1667, 0.3277], ["H", 0.8333, 0.5, 0.3277], ["H", 0.0, 0.8333, 0.3277], ["H", 0.0, 0.3333, 0.3277], ["Si", 0.0012, 0.5056, 0.9998], ["Si", 0.168, 0.8386, 0.9987], ["Si", 0.9988, 0.0095, 0.9987], ["Si", 0.1675, 0.3388, 0.0008], ["Si", 0.3319, 0.6699, 0.0022], ["Si", 0.3287, 0.1653, 0.9986], ["Si", 0.4995, 0.5047, 0.9987], ["Si", 0.6615, 0.8335, 0.9993], ["Si", 0.5025, 0.0063, 0.9991], ["Si", 0.6684, 0.3385, 0.0023], ["Si", 0.832, 0.6663, 0.998], ["Si", 0.8354, 0.1712, 0.001], ["C", 0.1644, 0.6706, 0.0133], ["C", 0.3345, 0.0027, 0.0128], ["C", 0.1658, 0.1705, 0.0132], ["C", 0.3338, 0.5031, 0.0137], ["C", 0.4985, 0.8379, 0.0134], ["C", 0.4972, 0.335, 0.0119], ["C", 0.6674, 0.6688, 0.0126], ["C", 0.8308, 0.0018, 0.0126], ["C", 0.6683, 0.1703, 0.0139], ["C", 0.8359, 0.5047, 0.0137], ["C", 0.9987, 0.8386, 0.0109], ["C", 0.0005, 0.3386, 0.0134], ["Si", 0.1658, 0.6675, 0.0528], ["Si", 0.3336, 0.0003, 0.0523], ["Si", 0.1665, 0.1669, 0.0526], ["Si", 0.3338, 0.5003, 0.0529], ["Si", 0.4999, 0.8345, 0.0527], ["Si", 0.4989, 0.3335, 0.0522], ["Si", 0.6671, 0.667, 0.0521], ["Si", 0.8329, 0.9998, 0.0525], ["Si", 0.6667, 0.1668, 0.0531], ["Si", 0.8343, 0.5013, 0.053], ["Si", 0.9995, 0.8345, 0.0516], ["Si", 1.0, 0.3345, 0.0529], ["C", 0.1667, 0.5, 0.0659], ["C", 0.3333, 0.8333, 0.0659], ["C", 0.1667, 1.0, 0.0659], ["C", 0.3333, 0.3333, 0.0659], ["C", 0.5, 0.6667, 0.0659], ["C", 0.5, 0.1667, 0.0659], ["C", 0.6667, 0.5, 0.0659], ["C", 0.8333, 0.8333, 0.0659], ["C", 0.6667, 1.0, 0.0659], ["C", 0.8333, 0.3333, 0.0659], ["C", 0.0, 0.6667, 0.0659], ["C", 0.0, 0.1667, 0.0659], ["Si", 0.1667, 0.5, 0.1056], ["Si", 0.3333, 0.8333, 0.1056], ["Si", 0.1667, 1.0, 0.1056], ["Si", 0.3333, 0.3333, 0.1056], ["Si", 0.5, 0.6667, 0.1056], ["Si", 0.5, 0.1667, 0.1056], ["Si", 0.6667, 0.5, 0.1056], ["Si", 0.8333, 0.8333, 0.1056], ["Si", 0.6667, 1.0, 0.1056], ["Si", 0.8333, 0.3333, 0.1056], ["Si", 0.0, 0.6667, 0.1056], ["Si", 0.0, 0.1667, 0.1056], ["C", 0.1667, 0.6667, 0.1188], ["C", 0.3333, 0.0, 0.1188], ["C", 0.1667, 0.1667, 0.1188], ["C", 0.3333, 0.5, 0.1188], ["C", 0.5, 0.8333, 0.1188], ["C", 0.5, 0.3333, 0.1188], ["C", 0.6667, 0.6667, 0.1188], ["C", 0.8333, 0.0, 0.1188], ["C", 0.6667, 0.1667, 0.1188], ["C", 0.8333, 0.5, 0.1188], ["C", 0.0, 0.8333, 0.1188], ["C", 0.0, 0.3333, 0.1188], ["Si", 0.1667, 0.6667, 0.1583], ["Si", 0.3333, 0.0, 0.1583], ["Si", 0.1667, 0.1667, 0.1583], ["Si", 0.3333, 0.5, 0.1583], ["Si", 0.5, 0.8333, 0.1583], ["Si", 0.5, 0.3333, 0.1583], ["Si", 0.6667, 0.6667, 0.1583], ["Si", 0.8333, 0.0, 0.1583], ["Si", 0.6667, 0.1667, 0.1583], ["Si", 0.8333, 0.5, 0.1583], ["Si", 0.0, 0.8333, 0.1583], ["Si", 0.0, 0.3333, 0.1583], ["C", 1.0, 0.5, 0.1714], ["C", 0.1667, 0.8333, 0.1714], ["C", 0.0, 0.0, 0.1714], ["C", 0.1667, 0.3333, 0.1714], ["C", 0.3333, 0.6667, 0.1714], ["C", 0.3333, 0.1667, 0.1714], ["C", 0.5, 0.5, 0.1714], ["C", 0.6667, 0.8333, 0.1714], ["C", 0.5, 1.0, 0.1714], ["C", 0.6667, 0.3333, 0.1714], ["C", 0.8333, 0.6667, 0.1714], ["C", 0.8333, 0.1667, 0.1714], ["Si", 1.0, 0.5, 0.2111], ["Si", 0.1667, 0.8333, 0.2111], ["Si", 0.0, 0.0, 0.2111], ["Si", 0.1667, 0.3333, 0.2111], ["Si", 0.3333, 0.6667, 0.2111], ["Si", 0.3333, 0.1667, 0.2111], ["Si", 0.5, 0.5, 0.2111], ["Si", 0.6667, 0.8333, 0.2111], ["Si", 0.5, 1.0, 0.2111], ["Si", 0.6667, 0.3333, 0.2111], ["Si", 0.8333, 0.6667, 0.2111], ["Si", 0.8333, 0.1667, 0.2111], ["C", 0.1667, 0.6667, 0.2243], ["C", 0.3333, 0.0, 0.2243], ["C", 0.1667, 0.1667, 0.2243], ["C", 0.3333, 0.5, 0.2243], ["C", 0.5, 0.8333, 0.2243], ["C", 0.5, 0.3333, 0.2243], ["C", 0.6667, 0.6667, 0.2243], ["C", 0.8333, 0.0, 0.2243], ["C", 0.6667, 0.1667, 0.2243], ["C", 0.8333, 0.5, 0.2243], ["C", 0.0, 0.8333, 0.2243], ["C", 0.0, 0.3333, 0.2243], ["H", 0.1667, 0.6667, 0.2468], ["H", 0.3333, 0.0, 0.2468], ["H", 0.1667, 0.1667, 0.2468], ["H", 0.3333, 0.5, 0.2468], ["H", 0.5, 0.8333, 0.2468], ["H", 0.5, 0.3333, 0.2468], ["H", 0.6667, 0.6667, 0.2468], ["H", 0.8333, 0.0, 0.2468], ["H", 0.6667, 0.1667, 0.2468], ["H", 0.8333, 0.5, 0.2468], ["H", 0.0, 0.8333, 0.2468], ["H", 0.0, 0.3333, 0.2468], ["O", 0.246, 0.1714, 0.8087], ["O", 0.1538, 0.3452, 0.9667], ["O", 0.5768, 0.6144, 0.7254], ["O", 0.3005, 0.336, 0.7066], ["Ta", 0.4195, 0.325, 0.7978], ["O", 0.2139, 0.9296, 0.8659], ["Ta", 0.5439, 0.7297, 0.6966], ["Al", 0.1669, 0.6635, 0.6306], ["O", 0.3941, 0.3173, 0.6559], ["O", 0.4148, 0.361, 0.7604], ["O", 0.5289, 0.6164, 0.8685], ["O", 0.8124, 0.1404, 0.6082], ["O", 0.8735, 0.5818, 0.9136], ["O", 0.853, 0.8203, 0.7606], ["Al", 0.2727, 0.7292, 0.6841], ["O", 0.0502, 0.9138, 0.9183], ["Al", 0.2471, 0.2221, 0.6308], ["Ta", 0.2491, 0.1448, 0.6864], ["O", 0.5026, 0.0192, 0.6084], ["O", 0.9815, 0.6672, 0.6524], ["O", 0.3213, 0.0309, 0.9124], ["O", 0.753, 0.2775, 0.7588], ["O", 0.6556, 0.8773, 0.845], ["Al", 0.8144, 0.2426, 0.8939], ["Ta", 0.024, 0.1991, 0.9383], ["O", 0.1489, 0.6651, 0.8395], ["O", 0.0017, 0.0434, 0.9643], ["Ta", 0.0732, 0.4655, 0.8437], ["Al", 0.8958, 0.8947, 0.6904], ["Ta", 0.9085, 0.8427, 0.7978], ["O", 0.8719, 0.7315, 0.7053], ["O", 0.6608, 0.1359, 0.8722], ["O", 0.1851, 0.3101, 0.6085], ["Al", 0.8351, 0.4977, 0.6307], ["O", 0.5091, 0.4985, 0.6095], ["O", 0.6892, 0.3413, 0.968], ["Al", 0.5359, 0.4888, 0.6447], ["O", 0.6878, 0.7177, 0.9208], ["O", 0.6394, 0.8232, 0.966], ["Al", 0.4682, 0.4182, 0.7259], ["Ta", 0.2125, 0.1065, 0.8848], ["O", 0.839, 0.1802, 0.966], ["O", 0.684, 0.8447, 0.6096], ["O", 0.8023, 0.3245, 0.6538], ["O", 0.1955, 0.7116, 0.9118], ["O", 0.9237, 0.4239, 0.8131], ["O", 0.4655, 0.8656, 0.694], ["O", 0.7592, 0.3024, 0.9232], ["Al", 0.0865, 0.1534, 0.8256], ["O", 0.1379, 0.7196, 0.7043], ["O", 0.0863, 0.398, 0.9209], ["O", 0.3315, 0.1466, 0.6079], ["O", 0.6903, 0.4816, 0.6547], ["Ta", 0.7486, 0.2922, 0.7973], ["O", 0.4274, 0.468, 0.82], ["Al", 0.8286, 0.4847, 0.9455], ["O", 0.7509, 0.7083, 0.8183], ["Ta", 0.176, 0.4048, 0.6836], ["Ta", 0.5726, 0.9914, 0.8455], ["O", 0.9395, 0.0242, 0.8065], ["O", 0.6959, 0.3305, 0.6086], ["O", 0.8288, 0.6371, 0.9643], ["Ta", 0.1899, 0.5777, 0.9372], ["O", 0.3055, 0.1439, 0.9651], ["O", 0.3271, 0.5974, 0.7018], ["O", 0.3981, 0.9431, 0.8265], ["Al", 0.3469, 0.9976, 0.6325], ["O", 0.8425, 0.7708, 0.872], ["O", 0.1669, 0.1881, 0.916], ["O", 0.8884, 0.8831, 0.6537], ["O", 0.848, 0.4665, 0.702], ["O", 0.3007, 0.6609, 0.6088], ["O", 0.6941, 0.1173, 0.8138], ["O", 0.2094, 0.0418, 0.6509], ["O", 0.067, 0.034, 0.7014], ["O", 0.9389, 0.3791, 0.8712], ["O", 0.3605, 0.0741, 0.7017], ["O", 0.986, 0.9827, 0.6087], ["O", 0.6768, 0.1885, 0.6995], ["Al", 0.6741, 0.1618, 0.6296], ["O", 0.3519, 0.2836, 0.8692], ["Al", 0.4085, 0.6713, 0.8843], ["O", 0.7329, 0.8809, 0.7027], ["O", 0.5801, 0.3589, 0.711], ["Al", 0.3798, 0.4502, 0.8558], ["Al", 0.9831, 0.8218, 0.6301], ["O", 0.5869, 0.3128, 0.8067], ["Al", 0.6828, 0.1837, 0.9519], ["O", 0.1731, 0.844, 0.9647], ["Al", 0.7685, 0.6773, 0.737], ["Al", 0.8234, 0.9817, 0.6299], ["Al", 0.6871, 0.3575, 0.6801], ["Al", 0.2074, 0.848, 0.8322], ["O", 0.8473, 0.6634, 0.6091], ["O", 0.5435, 0.6372, 0.6646], ["O", 0.0721, 0.0825, 0.8595], ["Al", 0.5029, 0.0478, 0.6889], ["O", 0.0799, 0.8478, 0.8085], ["O", 0.1411, 0.2471, 0.6607], ["O", 0.1687, 0.5479, 0.6606], ["O", 0.2624, 0.5183, 0.8659], ["O", 0.9924, 0.3054, 0.6981], ["O", 0.8763, 0.1351, 0.9114], ["Ta", 0.8659, 0.7496, 0.9096], ["Al", 0.2077, 0.992, 0.9434], ["Al", 0.9681, 0.6474, 0.6911], ["O", 0.0052, 0.5157, 0.9636], ["O", 0.3182, 0.6627, 0.9681], ["Al", 0.7394, 0.3907, 0.7327], ["O", 0.495, 0.5166, 0.965], ["O", 0.155, 0.8372, 0.6096], ["Al", 0.2939, 0.8764, 0.8932], ["O", 0.7631, 0.0634, 0.6563], ["O", 0.4311, 0.8464, 0.8778], ["O", 0.3927, 0.6303, 0.9205], ["O", 0.0004, 0.5229, 0.6103], ["O", 0.528, 0.0336, 0.9651], ["Al", 0.8284, 0.2114, 0.679], ["O", 0.5155, 0.1142, 0.6542], ["Al", 0.5453, 0.6703, 0.9445], ["O", 0.2884, 0.8247, 0.6516], ["O", 0.1123, 0.3273, 0.827], ["O", 0.751, 0.5273, 0.7539], ["Al", 0.6948, 0.7382, 0.8511]]}, "structure_after_r2scan": {"lattice_angstrom": [[9.228, 5.328, 0.0], [-9.228, 5.328, 0.0], [0.0, 0.0, 47.706]], "sites_fractional": [["Si", 0.0021, 0.5012, 0.5748], ["Si", 0.1649, 0.8326, 0.5735], ["Si", 0.9992, 0.998, 0.5737], ["Si", 0.1719, 0.3295, 0.5755], ["Si", 0.3295, 0.6647, 0.5756], ["Si", 0.3348, 0.1629, 0.5733], ["Si", 0.502, 0.5001, 0.5758], ["Si", 0.6693, 0.8333, 0.5763], ["Si", 0.4999, 0.999, 0.5735], ["Si", 0.6699, 0.3326, 0.5731], ["Si", 0.8335, 0.6644, 0.5738], ["Si", 0.8305, 0.1615, 0.5747], ["C", 0.1652, 0.6666, 0.561], ["C", 0.3327, 0.9964, 0.5607], ["C", 0.1674, 0.1628, 0.5609], ["C", 0.3348, 0.4998, 0.5623], ["C", 0.5005, 0.8313, 0.5627], ["C", 0.5016, 0.3326, 0.5618], ["C", 0.6677, 0.6663, 0.5621], ["C", 0.834, 0.9991, 0.5611], ["C", 0.667, 0.1651, 0.5606], ["C", 0.835, 0.4993, 0.5609], ["C", 0.9991, 0.8319, 0.561], ["C", 0.0015, 0.3318, 0.5635], ["Si", 0.1662, 0.6666, 0.5216], ["Si", 0.3329, 0.9989, 0.5213], ["Si", 0.1666, 0.166, 0.5216], ["Si", 0.3337, 0.5001, 0.5224], ["Si", 0.5002, 0.8325, 0.5224], ["Si", 0.5002, 0.3334, 0.5219], ["Si", 0.6665, 0.6668, 0.5222], ["Si", 0.8333, 0.9998, 0.5217], ["Si", 0.6668, 0.1662, 0.5214], ["Si", 0.8337, 0.5, 0.5214], ["Si", 0.9997, 0.8331, 0.5214], ["Si", 0.0004, 0.3331, 0.5225], ["C", 0.1667, 0.5, 0.5086], ["C", 0.3333, 0.8333, 0.5086], ["C", 0.1667, 1.0, 0.5086], ["C", 0.3333, 0.3333, 0.5086], ["C", 0.5, 0.6667, 0.5086], ["C", 0.5, 0.1667, 0.5086], ["C", 0.6667, 0.5, 0.5086], ["C", 0.8333, 0.8333, 0.5086], ["C", 0.6667, 1.0, 0.5086], ["C", 0.8333, 0.3333, 0.5086], ["C", 0.0, 0.6667, 0.5086], ["C", 0.0, 0.1667, 0.5086], ["Si", 0.1667, 0.5, 0.4689], ["Si", 0.3333, 0.8333, 0.4689], ["Si", 0.1667, 1.0, 0.4689], ["Si", 0.3333, 0.3333, 0.4689], ["Si", 0.5, 0.6667, 0.4689], ["Si", 0.5, 0.1667, 0.4689], ["Si", 0.6667, 0.5, 0.4689], ["Si", 0.8333, 0.8333, 0.4689], ["Si", 0.6667, 1.0, 0.4689], ["Si", 0.8333, 0.3333, 0.4689], ["Si", 0.0, 0.6667, 0.4689], ["Si", 0.0, 0.1667, 0.4689], ["C", 0.1667, 0.6667, 0.4557], ["C", 0.3333, 0.0, 0.4557], ["C", 0.1667, 0.1667, 0.4557], ["C", 0.3333, 0.5, 0.4557], ["C", 0.5, 0.8333, 0.4557], ["C", 0.5, 0.3333, 0.4557], ["C", 0.6667, 0.6667, 0.4557], ["C", 0.8333, 0.0, 0.4557], ["C", 0.6667, 0.1667, 0.4557], ["C", 0.8333, 0.5, 0.4557], ["C", 0.0, 0.8333, 0.4557], ["C", 0.0, 0.3333, 0.4557], ["Si", 0.1667, 0.6667, 0.4161], ["Si", 0.3333, 0.0, 0.4161], ["Si", 0.1667, 0.1667, 0.4161], ["Si", 0.3333, 0.5, 0.4161], ["Si", 0.5, 0.8333, 0.4161], ["Si", 0.5, 0.3333, 0.4161], ["Si", 0.6667, 0.6667, 0.4161], ["Si", 0.8333, 0.0, 0.4161], ["Si", 0.6667, 0.1667, 0.4161], ["Si", 0.8333, 0.5, 0.4161], ["Si", 0.0, 0.8333, 0.4161], ["Si", 0.0, 0.3333, 0.4161], ["C", 1.0, 0.5, 0.403], ["C", 0.1667, 0.8333, 0.403], ["C", 0.0, 0.0, 0.403], ["C", 0.1667, 0.3333, 0.403], ["C", 0.3333, 0.6667, 0.403], ["C", 0.3333, 0.1667, 0.403], ["C", 0.5, 0.5, 0.403], ["C", 0.6667, 0.8333, 0.403], ["C", 0.5, 1.0, 0.403], ["C", 0.6667, 0.3333, 0.403], ["C", 0.8333, 0.6667, 0.403], ["C", 0.8333, 0.1667, 0.403], ["Si", 1.0, 0.5, 0.3633], ["Si", 0.1667, 0.8333, 0.3633], ["Si", 0.0, 0.0, 0.3633], ["Si", 0.1667, 0.3333, 0.3633], ["Si", 0.3333, 0.6667, 0.3633], ["Si", 0.3333, 0.1667, 0.3633], ["Si", 0.5, 0.5, 0.3633], ["Si", 0.6667, 0.8333, 0.3633], ["Si", 0.5, 1.0, 0.3633], ["Si", 0.6667, 0.3333, 0.3633], ["Si", 0.8333, 0.6667, 0.3633], ["Si", 0.8333, 0.1667, 0.3633], ["C", 0.1667, 0.6667, 0.3501], ["C", 0.3333, 0.0, 0.3501], ["C", 0.1667, 0.1667, 0.3501], ["C", 0.3333, 0.5, 0.3501], ["C", 0.5, 0.8333, 0.3501], ["C", 0.5, 0.3333, 0.3501], ["C", 0.6667, 0.6667, 0.3501], ["C", 0.8333, 0.0, 0.3501], ["C", 0.6667, 0.1667, 0.3501], ["C", 0.8333, 0.5, 0.3501], ["C", 0.0, 0.8333, 0.3501], ["C", 0.0, 0.3333, 0.3501], ["H", 0.1667, 0.6667, 0.3277], ["H", 0.3333, 0.0, 0.3277], ["H", 0.1667, 0.1667, 0.3277], ["H", 0.3333, 0.5, 0.3277], ["H", 0.5, 0.8333, 0.3277], ["H", 0.5, 0.3333, 0.3277], ["H", 0.6667, 0.6667, 0.3277], ["H", 0.8333, 0.0, 0.3277], ["H", 0.6667, 0.1667, 0.3277], ["H", 0.8333, 0.5, 0.3277], ["H", 0.0, 0.8333, 0.3277], ["H", 0.0, 0.3333, 0.3277], ["Si", 0.0011, 0.5024, 0.0004], ["Si", 0.1677, 0.8356, 0.9993], ["Si", 0.9988, 0.0058, 0.9993], ["Si", 0.1676, 0.3365, 0.0006], ["Si", 0.3318, 0.6673, 0.0023], ["Si", 0.3283, 0.1623, 0.9985], ["Si", 0.4995, 0.5013, 0.9992], ["Si", 0.6604, 0.8303, 0.9993], ["Si", 0.5016, 0.0032, 0.9994], ["Si", 0.6681, 0.3358, 0.0022], ["Si", 0.8324, 0.6648, 0.9982], ["Si", 0.8354, 0.1682, 0.0011], ["C", 0.1645, 0.668, 0.0134], ["C", 0.3342, 0.0005, 0.0129], ["C", 0.1662, 0.1689, 0.013], ["C", 0.3337, 0.5007, 0.0137], ["C", 0.4983, 0.8355, 0.0134], ["C", 0.4974, 0.3321, 0.0118], ["C", 0.6677, 0.6668, 0.0126], ["C", 0.8301, 0.9988, 0.0126], ["C", 0.6685, 0.1684, 0.0138], ["C", 0.8353, 0.5024, 0.0135], ["C", 0.9987, 0.8359, 0.0112], ["C", 0.0006, 0.3358, 0.0134], ["Si", 0.1659, 0.667, 0.0529], ["Si", 0.3336, 1.0, 0.0524], ["Si", 0.1667, 0.1669, 0.0525], ["Si", 0.3336, 0.4997, 0.053], ["Si", 0.4997, 0.834, 0.0528], ["Si", 0.4988, 0.3328, 0.0522], ["Si", 0.6672, 0.6667, 0.0522], ["Si", 0.8326, 0.9992, 0.0525], ["Si", 0.6668, 0.1665, 0.0531], ["Si", 0.8341, 0.5009, 0.053], ["Si", 0.9993, 0.8339, 0.0519], ["Si", 0.0, 0.334, 0.053], ["C", 0.1667, 0.5, 0.0659], ["C", 0.3333, 0.8333, 0.0659], ["C", 0.1667, 1.0, 0.0659], ["C", 0.3333, 0.3333, 0.0659], ["C", 0.5, 0.6667, 0.0659], ["C", 0.5, 0.1667, 0.0659], ["C", 0.6667, 0.5, 0.0659], ["C", 0.8333, 0.8333, 0.0659], ["C", 0.6667, 1.0, 0.0659], ["C", 0.8333, 0.3333, 0.0659], ["C", 0.0, 0.6667, 0.0659], ["C", 0.0, 0.1667, 0.0659], ["Si", 0.1667, 0.5, 0.1056], ["Si", 0.3333, 0.8333, 0.1056], ["Si", 0.1667, 1.0, 0.1056], ["Si", 0.3333, 0.3333, 0.1056], ["Si", 0.5, 0.6667, 0.1056], ["Si", 0.5, 0.1667, 0.1056], ["Si", 0.6667, 0.5, 0.1056], ["Si", 0.8333, 0.8333, 0.1056], ["Si", 0.6667, 1.0, 0.1056], ["Si", 0.8333, 0.3333, 0.1056], ["Si", 0.0, 0.6667, 0.1056], ["Si", 0.0, 0.1667, 0.1056], ["C", 0.1667, 0.6667, 0.1188], ["C", 0.3333, 0.0, 0.1188], ["C", 0.1667, 0.1667, 0.1188], ["C", 0.3333, 0.5, 0.1188], ["C", 0.5, 0.8333, 0.1188], ["C", 0.5, 0.3333, 0.1188], ["C", 0.6667, 0.6667, 0.1188], ["C", 0.8333, 0.0, 0.1188], ["C", 0.6667, 0.1667, 0.1188], ["C", 0.8333, 0.5, 0.1188], ["C", 0.0, 0.8333, 0.1188], ["C", 0.0, 0.3333, 0.1188], ["Si", 0.1667, 0.6667, 0.1583], ["Si", 0.3333, 0.0, 0.1583], ["Si", 0.1667, 0.1667, 0.1583], ["Si", 0.3333, 0.5, 0.1583], ["Si", 0.5, 0.8333, 0.1583], ["Si", 0.5, 0.3333, 0.1583], ["Si", 0.6667, 0.6667, 0.1583], ["Si", 0.8333, 0.0, 0.1583], ["Si", 0.6667, 0.1667, 0.1583], ["Si", 0.8333, 0.5, 0.1583], ["Si", 0.0, 0.8333, 0.1583], ["Si", 0.0, 0.3333, 0.1583], ["C", 1.0, 0.5, 0.1714], ["C", 0.1667, 0.8333, 0.1714], ["C", 0.0, 0.0, 0.1714], ["C", 0.1667, 0.3333, 0.1714], ["C", 0.3333, 0.6667, 0.1714], ["C", 0.3333, 0.1667, 0.1714], ["C", 0.5, 0.5, 0.1714], ["C", 0.6667, 0.8333, 0.1714], ["C", 0.5, 1.0, 0.1714], ["C", 0.6667, 0.3333, 0.1714], ["C", 0.8333, 0.6667, 0.1714], ["C", 0.8333, 0.1667, 0.1714], ["Si", 1.0, 0.5, 0.2111], ["Si", 0.1667, 0.8333, 0.2111], ["Si", 0.0, 0.0, 0.2111], ["Si", 0.1667, 0.3333, 0.2111], ["Si", 0.3333, 0.6667, 0.2111], ["Si", 0.3333, 0.1667, 0.2111], ["Si", 0.5, 0.5, 0.2111], ["Si", 0.6667, 0.8333, 0.2111], ["Si", 0.5, 1.0, 0.2111], ["Si", 0.6667, 0.3333, 0.2111], ["Si", 0.8333, 0.6667, 0.2111], ["Si", 0.8333, 0.1667, 0.2111], ["C", 0.1667, 0.6667, 0.2243], ["C", 0.3333, 0.0, 0.2243], ["C", 0.1667, 0.1667, 0.2243], ["C", 0.3333, 0.5, 0.2243], ["C", 0.5, 0.8333, 0.2243], ["C", 0.5, 0.3333, 0.2243], ["C", 0.6667, 0.6667, 0.2243], ["C", 0.8333, 0.0, 0.2243], ["C", 0.6667, 0.1667, 0.2243], ["C", 0.8333, 0.5, 0.2243], ["C", 0.0, 0.8333, 0.2243], ["C", 0.0, 0.3333, 0.2243], ["H", 0.1667, 0.6667, 0.2468], ["H", 0.3333, 0.0, 0.2468], ["H", 0.1667, 0.1667, 0.2468], ["H", 0.3333, 0.5, 0.2468], ["H", 0.5, 0.8333, 0.2468], ["H", 0.5, 0.3333, 0.2468], ["H", 0.6667, 0.6667, 0.2468], ["H", 0.8333, 0.0, 0.2468], ["H", 0.6667, 0.1667, 0.2468], ["H", 0.8333, 0.5, 0.2468], ["H", 0.0, 0.8333, 0.2468], ["H", 0.0, 0.3333, 0.2468], ["O", 0.2496, 0.1482, 0.8081], ["O", 0.1546, 0.3435, 0.966], ["O", 0.5809, 0.6045, 0.7254], ["O", 0.3062, 0.333, 0.707], ["Ta", 0.4223, 0.3047, 0.7976], ["O", 0.2091, 0.9019, 0.867], ["Ta", 0.5516, 0.7259, 0.6972], ["Al", 0.1686, 0.6611, 0.6308], ["O", 0.4014, 0.319, 0.6558], ["O", 0.4208, 0.3463, 0.7603], ["O", 0.5233, 0.5891, 0.8689], ["O", 0.8036, 0.1368, 0.6091], ["O", 0.8673, 0.5656, 0.914], ["O", 0.8568, 0.8009, 0.7611], ["Al", 0.2812, 0.7287, 0.6839], ["O", 0.0476, 0.9008, 0.9187], ["Al", 0.253, 0.2263, 0.6308], ["Ta", 0.2556, 0.1429, 0.6864], ["O", 0.5007, 0.0225, 0.608], ["O", 0.9893, 0.6608, 0.6515], ["O", 0.3174, 0.0121, 0.913], ["O", 0.7492, 0.2579, 0.7576], ["O", 0.6482, 0.848, 0.8454], ["Al", 0.8048, 0.217, 0.894], ["Ta", 0.0187, 0.186, 0.9383], ["O", 0.1364, 0.6327, 0.8394], ["O", 0.0015, 0.0353, 0.9647], ["Ta", 0.0682, 0.4354, 0.8438], ["Al", 0.8992, 0.8923, 0.6897], ["Ta", 0.9066, 0.8185, 0.7986], ["O", 0.8798, 0.7286, 0.7046], ["O", 0.6551, 0.1101, 0.8711], ["O", 0.1866, 0.3104, 0.6087], ["Al", 0.8401, 0.4993, 0.6295], ["O", 0.5113, 0.499, 0.6095], ["O", 0.6905, 0.3369, 0.9676], ["Al", 0.5426, 0.4892, 0.6443], ["O", 0.6828, 0.7075, 0.9207], ["O", 0.6367, 0.8161, 0.9659], ["Al", 0.4749, 0.4092, 0.7261], ["Ta", 0.2072, 0.0829, 0.8858], ["O", 0.8395, 0.1753, 0.9658], ["O", 0.6877, 0.8449, 0.6101], ["O", 0.8018, 0.3136, 0.6526], ["O", 0.1902, 0.6908, 0.9133], ["O", 0.9199, 0.3829, 0.8126], ["O", 0.4743, 0.8646, 0.6933], ["O", 0.75, 0.2814, 0.9222], ["Al", 0.0909, 0.1271, 0.8259], ["O", 0.1423, 0.7125, 0.7038], ["O", 0.0761, 0.3792, 0.9205], ["O", 0.3332, 0.1482, 0.6078], ["O", 0.6967, 0.4794, 0.6539], ["Ta", 0.7434, 0.2595, 0.7962], ["O", 0.4288, 0.4455, 0.8201], ["Al", 0.8314, 0.4816, 0.9469], ["O", 0.7489, 0.685, 0.8192], ["Ta", 0.1843, 0.4059, 0.684], ["Ta", 0.5654, 0.9621, 0.8453], ["O", 0.9409, 0.0013, 0.807], ["O", 0.6965, 0.3356, 0.6077], ["O", 0.8318, 0.6366, 0.9641], ["Ta", 0.1877, 0.5568, 0.9383], ["O", 0.3048, 0.1386, 0.965], ["O", 0.3352, 0.5979, 0.7021], ["O", 0.3886, 0.9088, 0.8271], ["Al", 0.3463, 0.9956, 0.6321], ["O", 0.8385, 0.7481, 0.8732], ["O", 0.1613, 0.1714, 0.9158], ["O", 0.8923, 0.8673, 0.6533], ["O", 0.8507, 0.4607, 0.7005], ["O", 0.3025, 0.6635, 0.6087], ["O", 0.6777, 0.0796, 0.8119], ["O", 0.2158, 0.0437, 0.6508], ["O", 0.0719, 0.0315, 0.7005], ["O", 0.9327, 0.3487, 0.8709], ["O", 0.3641, 0.0671, 0.7013], ["O", 0.9881, 0.9815, 0.6088], ["O", 0.6856, 0.1845, 0.699], ["Al", 0.6688, 0.1716, 0.6268], ["O", 0.3452, 0.2584, 0.8692], ["Al", 0.4053, 0.6464, 0.8849], ["O", 0.7393, 0.8721, 0.7051], ["O", 0.582, 0.3482, 0.7094], ["Al", 0.3724, 0.4246, 0.8556], ["Al", 0.988, 0.817, 0.6292], ["O", 0.5894, 0.2908, 0.8064], ["Al", 0.6808, 0.1765, 0.9522], ["O", 0.1711, 0.8376, 0.9653], ["Al", 0.7742, 0.6663, 0.7359], ["Al", 0.8317, 0.9755, 0.6306], ["Al", 0.6906, 0.3515, 0.6786], ["Al", 0.1995, 0.818, 0.8337], ["O", 0.8505, 0.661, 0.6086], ["O", 0.554, 0.6367, 0.665], ["O", 0.0682, 0.0514, 0.8595], ["Al", 0.5096, 0.0459, 0.6885], ["O", 0.076, 0.8217, 0.8095], ["O", 0.1493, 0.2496, 0.6609], ["O", 0.1782, 0.5475, 0.6602], ["O", 0.2588, 0.4965, 0.8663], ["O", 0.0019, 0.3124, 0.6986], ["O", 0.8711, 0.113, 0.9114], ["Ta", 0.8614, 0.7347, 0.9111], ["Al", 0.2061, 0.984, 0.9441], ["Al", 0.9734, 0.6423, 0.6903], ["O", 0.0035, 0.5077, 0.9639], ["O", 0.3179, 0.6572, 0.9682], ["Al", 0.7416, 0.3734, 0.731], ["O", 0.4963, 0.509, 0.9654], ["O", 0.1584, 0.8388, 0.6095], ["Al", 0.2911, 0.8547, 0.8947], ["O", 0.8078, 0.0584, 0.6604], ["O", 0.4256, 0.821, 0.8789], ["O", 0.3875, 0.607, 0.9211], ["O", 0.0026, 0.5208, 0.6099], ["O", 0.5263, 0.0284, 0.9654], ["Al", 0.8406, 0.2103, 0.6785], ["O", 0.522, 0.1151, 0.654], ["Al", 0.5434, 0.661, 0.9451], ["O", 0.2921, 0.8251, 0.6517], ["O", 0.1203, 0.3025, 0.8284], ["O", 0.7531, 0.512, 0.7516], ["Al", 0.6903, 0.711, 0.8521]]}, "definitions": "The barrier for holes is the channel's valence edge less the insulator's, and that for electrons is the insulator's conduction edge less the channel's. By our own rule, the glass's valence edge passes over one filled level for every 20 anions, which in oxides usually puts it 0.2 to 0.7 eV under the highest, and with nitrogen can put it further. Its conduction edge passes over up to as many empty levels that are spread over fewer than ten atoms.", "run_times": ["r²SCAN and HSE06 on the channel's crystal (8 atoms): 8 s on 16 vCPUs (Intel Xeon).", "melt, quench and vibrations of the glass with PET-MAD, 6 runs (112 atoms): 2,034 to 2,178 s each on 4 vCPUs (AMD EPYC).", "r²SCAN relaxation of the glass in the DFT code, 6 runs (112 atoms): 104 to 454 s each on 16 vCPUs (AMD EPYC, Intel Xeon).", "levels of the glass in the DFT code, once with HSE06 and twice with dielectric-dependent PBE0, 6 runs (112 atoms): 170 to 621 s each on 16 vCPUs (AMD EPYC, Intel Xeon).", "melt and quench of the insulator on the channel with PET-MAD, 10 runs (292 atoms): 1,014 to 2,897 s each on 16 vCPUs (AMD EPYC, Intel Xeon).", "r²SCAN relaxation of the stack in the DFT code, 10 runs (388 atoms): 188 to 402 s each on 16 vCPUs (AMD EPYC, Intel Xeon)."]}